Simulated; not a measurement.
{"property": "core-level binding energies and their shifts (XPS)", "surface": "Si(100)-(2×1), with one OH and one H on each dimer, and every OH on the same side of the row", "species": "SiHCl3 (trichlorosilane), after a reaction on the surface. It is split into Cl2H2OSi (with OH from the slab, with no bond to the surface) and Cl (bonded to the surface's Si). Within the adsorbate 1 Si–Cl bond opened. Within the slab 1 Si–O bond opened.", "structure_from": "r²SCAN+rVV10 in our DFT code relaxed it, after a search with a learned potential. That search was for the whole adsorbate and met this product on the way, so other products may lie lower, and the barrier to it wasn't calculated. In that functional it lies at -0.86 eV from the clean slab and the free adsorbate.", "series": ["Core levels of the products of the adsorption of the chlorosilanes on Si(100)-(2×1), with one OH and one H on each dimer, and every OH on the same side of the row, changing the number of Cl", "Core levels of the products of the adsorption of SiHCl3 on the hydroxylated (100) faces of Si and Ge, changing the share of Ge", "Core levels of the products of the adsorption of SiHCl3 on Si(100), changing how the surface is ended"], "slab": "The slab was cut from the bulk crystal, with 7 atomic layers and an H-capped back. The lowest 2 layers and their H are held. The best arrangements from annealing with the learned potential PET-MAD-S were at most 0.01 eV lower in DFT. Here its cell has 57 Si, 25 H, 4 O and 3 Cl in all, on 1.18 nm², which makes 0.85 of the added species per nm². The clean face is metastable, as a rearranged form of a slab of 84 atoms lies about 0.8 eV lower in r²SCAN+rVV10.", "definition": "A binding energy is the energy that takes one electron out of that atom's core shell, with the other electrons relaxed and the nuclei held, as in the main line of an X-ray photoelectron spectrum (XPS). It counts from the clean face's vacuum level, with the substrate's own lines held where they are on the clean face, as spectra are aligned in practice. A measured spectrum counts from the sample's Fermi level, and so lies several eV lower, so it's the distances between the lines here, the substrate's included, that compare with one. A shift is this line less the other, so that a positive one is a higher binding energy. Its initial-state part is the change in the depth of the shell's Kohn–Sham level without a hole, and its final-state part is the rest, which is negative where the hole is better screened. Satellites, multiplets and vibrations are left out.", "method": "Plane-wave PAW DFT in VASP 6.6.1, in r²SCAN, HSE06 and PBEsol, all on that one structure, with a cutoff of 450 eV, real-space projectors, Gaussian smearing of 0.05 eV, a shifted 2×2 mesh, and the Coulomb kernel cut off across the vacuum. The PAW files are Si_GW, H, O and Cl_GW. Each energy is the difference of two self-consistent total energies, with and without the hole (ΔSCF). The hole is spherical and has no spin, and the rest of the core is frozen. The runs have no spin. The electron leaves the slab. Our own classical correction turns the thin slab, with a hole in every cell, into a thick solid with one hole. It treats the hole as a charge in a layered dielectric (after Komsa and Pasquarello, Phys. Rev. Lett. 110, 095505, 2013), whose permittivity is the slab's own answer to a field in r²SCAN. With a hole the bands' fillings are held, with few or no empty bands, so VASP's warnings of too few bands and of their order are expected. The energy is minimised until a step gains under 3 meV, or for at most 16 steps (twice, if those still gain over 30), in PBEsol from the ground state's orbitals, and then in each other functional from the last one's. That aims at the state which grows out of the ground state, though where the hole pulls an empty level down, electrons can drift into it. HSE06 took one point of that mesh, plus r²SCAN's change from there to the whole mesh. Charges are Bader's, from critic2, and count the hole's own. They're only a rough guide to a shift, since a hole makes its atom's basin swell, and the border between two atoms of one element moves easily. So a species' gain of Bader electrons overstates what the hole draws from the slab, most of all where its atom is bonded to the surface. A bond here is a distance within about 0.4 Å of the sum of two covalent radii. For H that is 0.3 Å, so a line's fragment may be named without an H that bridges to the surface.", "scale": "The calculation gives only differences, so each functional is made to match one measured line of each element, which no shift depends on: Si 2p3/2 at 107.1 eV in SiH4 gas (our estimate from the 107.3 eV that Ozaki et al., 2016 give for Si 2p, which we take for the doublet's centre); Cl 2p3/2 at 207.39 eV in HCl gas (as given by Beach, 1985); O 1s at 539.9 eV in H2O gas (as given by Ozaki et al., 2016).", "known_errors": "Our lab check was on bare and ended faces of Si, Ge, diamond and SiC, small organic molecules on Si and Ge, and bare III–V faces. r²SCAN missed 31 measured shifts between two lines of one element in one sample by 0.12 eV on average, or 25% of their mean size (HSE06 by 0.12 eV and PBEsol by 0.14 eV), and by 0.6 at most, and had the right sign in 24 of the 25 of 0.2 eV or more. It missed 6 distances between lines of unlike elements by 0.17 eV on average, or 0.06% (HSE06 by 0.16 eV and PBEsol by 0.24 eV), and by 0.3 at most. In a change of those from one species or surface to another it missed by 0.23 eV, or 25% of the changes' mean size. That met our own marks. It had no case like this one, with such a species on this sort of substrate, so these values' errors may be larger. On the molecules by which we chose the PAW files, r²SCAN's shifts differed on average from those of all-electron PySCF, whose whole core relaxes, by 0.18 eV for Si (7%; 6 molecules; 0.11 eV in the final-state part alone), 0.09 eV for Cl (3%; 7 molecules; 0.03 eV in the final-state part alone) and 0.03 eV for O (2%; 8 molecules; 0.05 eV in the final-state part alone). In tests on a few insulators and semiconductors, a line moved by 0.03 eV on average and 0.16 at most with the holes twice as far apart, at the same coverage (21 holes, in PBEsol); by 0.03 eV on average and 0.10 at most with a thicker slab (9 holes, in PBEsol); by 0.01 eV on average and 0.08 at most with a finer k-mesh (15 holes, in PBEsol); by 0.03 eV on average and 0.13 at most with a cutoff of 600 eV and exact projectors (9 holes, in r²SCAN). No shift of a surface species from a free molecule was checked against measurements, and such a one also has the error of the face's vacuum level. The lines are for this coverage, and include the field of the species in the other cells. In three PBEsol tests outside metals, a quarter of the coverage moved a line by 0.14 to 0.37 eV, or 14 to 27% of the species' change to the vacuum level. A line also depends on its structure: bonds 0.02 Å shorter moved one molecule's Hf 4f by 0.22 eV.", "substrate": {"about": "Its own lines are of a hole on one atom near the clean slab's middle, which is only 6 Å under its outermost atoms, moved by their initial-state shifts to the mean of that element's atoms there.", "binding_energy_eV": {"Si 2p3/2": {"r²SCAN": 103.57, "HSE06": 103.68, "PBEsol": 103.71}}, "standard_deviation_of_those_atoms'_levels_in_r²SCAN_eV": {"Si": 0.15}, "electronic_permittivity_in_the_slab's_middle_in_r²SCAN": 11.3, "change_of_the_vacuum_level_from_the_clean_face's_in_r²SCAN_eV": 0.52}, "lines": [{"line": "Si 2p3/2", "atom": "Si1", "which_is": "Si in Cl2HSi, bonded to H and 2 Cl, and to O of the surface", "atoms_like_it_with_itself": 1, "bond_lengths_ang": {"H": [1.47], "Cl": [2.04, 2.06], "surface O": [1.61]}, "height_over_the_clean_face's_outermost_heavy_atom_ang": 2.7, "binding_energy_eV": {"r²SCAN": 107.38, "HSE06": 107.45, "PBEsol": 107.18}, "shifts": [{"from": "the substrate's own line", "eV": {"r²SCAN": 3.81, "HSE06": 3.77, "PBEsol": 3.47}, "initial-state_part_in_r²SCAN_eV": 1.55, "final-state_part_in_r²SCAN_eV": 2.26}, {"from": "free SiHCl3's Si bonded to H and 3 Cl", "eV": {"r²SCAN": -2.17, "HSE06": -2.16, "PBEsol": -2.2}, "initial-state_part_in_r²SCAN_eV": -1.28, "final-state_part_in_r²SCAN_eV": -0.89}], "in_r²SCAN": {"bader_charge_without_and_with_the_hole_e": [2.92, 2.5], "species'_gain_of_bader_electrons_with_the_hole": 0.27, "correction_for_the_hole's_images_already_included_eV": 3.35}}, {"line": "Cl 2p3/2", "atom": "Cl2", "which_is": "Cl, bonded to Si of the surface", "atoms_like_it_with_itself": 1, "bond_lengths_ang": {"surface Si": [2.1]}, "height_over_the_clean_face's_outermost_heavy_atom_ang": 0.4, "binding_energy_eV": {"r²SCAN": 203.58, "HSE06": 203.57, "PBEsol": 203.53}, "shifts": [{"from": "free SiHCl3's Cl bonded to Si", "eV": {"r²SCAN": -3.02, "HSE06": -3.03, "PBEsol": -3.06}, "initial-state_part_in_r²SCAN_eV": -0.85, "final-state_part_in_r²SCAN_eV": -2.17}], "in_r²SCAN": {"bader_charge_without_and_with_the_hole_e": [-0.76, -0.03], "species'_gain_of_bader_electrons_with_the_hole": 0.23, "correction_for_the_hole's_images_already_included_eV": 2.7}}, {"line": "Cl 2p3/2", "atom": "Cl3", "which_is": "Cl in Cl2HSi, bonded to Si", "atoms_like_it_with_itself": 2, "bond_lengths_ang": {"Si": [2.04]}, "height_over_the_clean_face's_outermost_heavy_atom_ang": 2.5, "binding_energy_eV": {"r²SCAN": 204.64, "HSE06": 204.65, "PBEsol": 204.6}, "shifts": [{"from": "free SiHCl3's Cl bonded to Si", "eV": {"r²SCAN": -1.97, "HSE06": -1.95, "PBEsol": -1.99}, "initial-state_part_in_r²SCAN_eV": -0.9, "final-state_part_in_r²SCAN_eV": -1.07}], "in_r²SCAN": {"bader_charge_without_and_with_the_hole_e": [-0.76, 0.04], "species'_gain_of_bader_electrons_with_the_hole": 0.11, "range_of_the_like_atoms'_initial-state_shifts_from_this_one_eV": [0.0, 0.12], "correction_for_the_hole's_images_already_included_eV": 3.35}}, {"line": "Si 2p3/2", "atom": "Si4", "which_is": "surface Si bonded to 3 Si, and to Cl of the species", "atoms_like_it_with_itself": 1, "bond_lengths_ang": {"Si": [2.35, 2.36, 2.41], "species Cl": [2.1]}, "height_over_the_clean_face's_outermost_heavy_atom_ang": -1.6, "binding_energy_eV": {"r²SCAN": 104.61, "HSE06": 104.73, "PBEsol": 104.66}, "shifts": [{"from": "the substrate's own line", "eV": {"r²SCAN": 1.04, "HSE06": 1.05, "PBEsol": 0.95}, "initial-state_part_in_r²SCAN_eV": 0.81, "final-state_part_in_r²SCAN_eV": 0.23}], "in_r²SCAN": {"bader_charge_without_and_with_the_hole_e": [0.51, -0.55], "correction_for_the_hole's_images_already_included_eV": 2.48}}, {"line": "O 1s", "atom": "O5", "which_is": "surface O bonded to H, and to Si of the species", "atoms_like_it_with_itself": 1, "bond_lengths_ang": {"H": [0.98], "species Si": [1.61]}, "hydrogen_bonds": ["donated to O, 1.77 Å from the H"], "height_over_the_clean_face's_outermost_heavy_atom_ang": 1.8, "binding_energy_eV": {"r²SCAN": 536.79, "HSE06": 536.77, "PBEsol": 536.74}, "in_r²SCAN": {"bader_charge_without_and_with_the_hole_e": [-1.47, -0.88], "correction_for_the_hole's_images_already_included_eV": 3.21}}], "agreement_of_the_functionals": {"shifts_whose_sign_they_agree_on": 5, "shifts_whose_sign_they_disagree_on": 0, "their_mean_span": "0.11 eV, or 5% of the shifts' mean size"}, "clean_face's_top_atoms'_binding_energies_in_r²SCAN_eV": ["O bonded to H and Si, 0.0 Å deep: 536.60", "Si bonded to O and 3 Si, 1.5 Å deep: 104.55", "Si bonded to H and 3 Si, 1.5 Å deep: 103.77", "Si bonded to 4 Si, 2.8 Å deep: 103.48"], "structure": {"about": "In Å, with z along the outward normal. The atoms with lines are numbered, and the rest of the species and the slab's nearest atoms follow.", "cell_ang": [[10.872, 0.0, 0.0], [0.0, 10.872, 0.0], [0.0, 0.0, 25.0]], "atoms": ["Si1 0.00 0.00 0.00", "Cl2 -4.53 -0.77 -2.35", "Cl3 1.07 -1.73 -0.20", "Si4 -3.88 -1.23 -4.29", "O5 -1.32 -0.06 -0.92", "H -0.30 0.16 1.43", "Cl 1.18 1.59 -0.57", "H -1.51 0.68 -1.52", "Si -5.68 -2.14 -5.50", "Si -2.95 0.61 -5.44", "Si -2.16 -2.91 -4.24", "O -1.54 2.01 -2.70", "H 0.96 -0.58 -2.88", "H -6.60 -2.86 -2.23", "H -0.97 2.70 -2.34", "H -1.82 -3.26 -2.83", "H 3.64 2.15 -2.84", "Si -4.37 -3.43 -6.96", "Si -1.67 -0.69 -6.94"]}, "run_times": ["the ground state of a slab in VASP, in PBEsol and then r²SCAN, with its answer to a field (89 atoms): 561 s on 16 vCPUs (Intel Xeon).", "the ground state of a slab in VASP, in PBEsol and then r²SCAN and then HSE06 (89 atoms): 833 s on 16 vCPUs (AMD EPYC).", "a core hole of a slab in VASP, in PBEsol and then r²SCAN, 5 runs (89 atoms): 203 to 332 s each on 16 vCPUs (AMD EPYC, Intel Xeon).", "a core hole of a slab in VASP, in PBEsol and then r²SCAN and then HSE06, 5 runs (89 atoms): 383 to 614 s each on 16 vCPUs (AMD EPYC, Intel Xeon)."]}